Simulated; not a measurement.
{"formula": "TiCl4", "space_group": "P2_1/c", "property": "the cohesive energy", "method": {"name": "diffusion Monte Carlo on cohesion, starting from the crystal as relaxed in r²SCAN+rVV10", "program": "QMCPACK 4.4.0; Quantum ESPRESSO 7.5", "as_run": ["QMCPACK calculated the energy by diffusion Monte Carlo, with the nodes of LDA's orbitals, for the structure that r²SCAN+rVV10 relaxed, and moved no atom."], "by_quantity": ["cohesive energy: diffusion Monte Carlo"], "in_general": "Fixed-node diffusion Monte Carlo on LDA's orbitals with ccECP pseudopotentials, extrapolated from two supercells and two time steps, without vibrations or spin–orbit coupling. In our tests this set-up missed twelve simple crystals' measurements without zero-point energy (Goldzak et al., 2022) by 0.05 eV per atom on average and 0.12 at most. r²SCAN's average was 0.06. This set-up missed some compounds of Ti or later groups' metals by up to 0.8. Quantum ESPRESSO gives the crystal's orbitals and size corrections, and QMCPACK its energy. The free atoms are QMCPACK's on PySCF's orbitals, or PySCF's alone for H, Li, Be, Na and Mg. Our own scripts extrapolate the energies.", "caveats": ["In our tests, compounds of Ti were bound too weakly, by up to 0.8 eV for each such atom, so the cohesive energy of TiCl₄ may be up to 0.16 eV per atom too low, beyond its error.", "Spin–orbit coupling, which is left out, lowers the free atoms by about 0.04 eV per atom, by measured or calculated levels, so the cohesive energy of TiCl₄ is too high by up to about that much, here and in a functional alike.", "The error is that of the walks' statistics and of the extrapolation from two supercells to an endless crystal, with an allowance for the fixed nodes and the pseudopotentials. That allowance, 0.06 eV per atom, mostly cancels between two forms of one formula. But a run scatters by about 0.02, or about its statistical error where that is larger, and such scatter doesn't cancel."]}, "notes": ["QMCPACK calculated the energy by diffusion Monte Carlo, with the nodes of LDA's orbitals, for the structure that r²SCAN+rVV10 relaxed, and moved no atom.", "The error is that of the walks' statistics and of the extrapolation from two supercells to an endless crystal, with an allowance for the fixed nodes and the pseudopotentials. That allowance, 0.06 eV per atom, mostly cancels between two forms of one formula. But a run scatters by about 0.02, or about its statistical error where that is larger, and such scatter doesn't cancel. The statistical error is a chosen aim, which longer walks would lower."], "structure": {"cell": {"a": 9.558, "b": 6.406, "c": 9.577, "beta": 102.05}, "sites": [["Ti", "4e", 0.25, 0.0786, 0.3698], ["Cl", "4e", 0.0676, 0.0767, 0.1911], ["Cl", "4e", 0.1916, 0.581, 0.0495], ["Cl", "4e", 0.311, 0.1009, 0.9274], ["Cl", "4e", 0.427, 0.5832, 0.8065]], "relaxed_in": "r²SCAN+rVV10", "starting_structure": "a measured one from the Crystallography Open Database"}, "values": {"cohesive_energy_by_diffusion_Monte_Carlo_in_eV_per_atom": 3.59, "correction_by_diffusion_Monte_Carlo_to_the_cohesive_energy_in_eV_per_atom": null}, "notes_on_the_results": {"notes": ["Cohesive energy by diffusion Monte Carlo: 3.59 ± 0.09 eV per atom, from free atoms with the same pseudopotentials, without zero-point motion.", "r²SCAN+rVV10 itself gives 3.92 eV per atom. The difference, −0.33, doesn't count as a correction, since this set-up may have a larger error for such a compound.", "The walks were in supercells of 20 and 60 atoms at a time step of 0.025 Ha⁻¹, and in the smaller at 0.05 too. Their cohesive energies were first corrected in LDA, by −0.023 and +0.000 eV per atom for their k-points, and by −0.265 and −0.088 for their size, after Kwee, Zhang and Krakauer (2008). The extrapolation to an endless crystal then changes the larger's by +0.010, and that to no time step by −0.022. The walks' statistics alone give an error of 0.053. In our tests, compounds of Ti were bound too weakly, by up to 0.8 eV for each such atom, so the cohesive energy of TiCl₄ may be up to 0.16 eV per atom too low, beyond its error. Spin–orbit coupling, which is left out, lowers the free atoms by about 0.04 eV per atom, by measured or calculated levels, so the cohesive energy of TiCl₄ is too high by up to about that much, here and in a functional alike."], "on_the_method": {"uncertainty_of_the_calculation": {"cohesive energy": "0.09 eV per atom"}}}, "run_times": {"this_calculation": ["Quantum ESPRESSO, LDA ground states without and with the KZK finite-size correction (20 atoms, 16 k-points, 500 Ry cutoff): 51 min on 32 vCPUs (Intel Xeon)."]}}